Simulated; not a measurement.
{"formula": "CaRh2Zn4", "space_group": "P4_2/mnm", "property": "electric field gradients and quadrupole couplings", "method": {"name": "r²SCAN", "program": "dft", "known_error": "In our tests on 74 crystals, 83 quadrupole couplings of various elements lay typically 10% from the measured ones, and within 25% four times in five, though small ones can be far off."}, "notes": ["The gradients are for atoms at rest. Vzz is the tensor's principal value of largest size. A coupling is the size of eQVzz/h, for the isotope's tabulated quadrupole moment Q (Stone, IAEA, INDC(NDS)-0833, 2021)."], "caution": "Some of these results are doubtful; see the notes after them.", "values": {"sites": {"Ca": {"Vzz_1e21_V_per_m2": 1.78, "asymmetry": 0.45, "isotope": "43Ca", "quadrupole_coupling_size_MHz": 1.75, "highest_NQR_line_MHz": 0.368}, "Rh": {"Vzz_1e21_V_per_m2": -5.64, "asymmetry": 0.48}, "Zn": {"Vzz_1e21_V_per_m2": 4.98, "asymmetry": 0.37, "Vzz_axis": "at right angles to c", "isotope": "67Zn", "quadrupole_coupling_size_MHz": 14.7, "highest_NQR_line_MHz": 4.29}}}, "structure": {"cell": {"a": 7.514, "c": 4.08}, "sites": [["Ca", "2a", 0, 0, 0], ["Rh", "4f", 0.2751, 0.2751, 0], ["Zn", "8i", 0.1502, 0.592, 0]], "relaxed_in": "r²SCAN", "starting_structure": "a calculated one from the Alexandria database"}, "ground_state": {"method": "r²SCAN", "program": "dft", "energy_above_hull_meV_per_atom": 89, "magnetic_order": "none"}, "notes_on_the_results": {"notes": ["At Ca and Rh, a coarser mesh of k-points may change the gradient by up to a quarter, or by 0.04 × 10²¹ V/m² where it is small."]}, "run_times": {"this_property": ["r²SCAN single point with electric field gradients (14 atoms, 792 k-points): 14 s on 16 vCPUs (AMD EPYC).", "r²SCAN single point with electric field gradients (14 atoms, 384 k-points): 49 s on 4 vCPUs (Intel Xeon).", "Together these used 7.0 vCPU-minutes."]}}